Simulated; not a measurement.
{"formula": "La5Zn2Sn5", "space_group": "C2/m", "property": "Mössbauer parameters", "of": {"nucleus": "119Sn"}, "method": {"name": "r²SCAN", "program": "dft", "known_error": "In our tests its isomer shifts missed 27 measured ones by 0.12 mm/s on average, and its splittings were typically a quarter off, and too large for tin(II)."}, "notes": ["The parameters are for atoms at rest. Velocities are for the γ ray of 23.87 keV. The splitting has the sign of eQVzz, for the excited level's tabulated quadrupole moment Q of −132 mb (Stone, IAEA, INDC(NDS)-0833, 2021). A site's number counts its element's sites in the structure's order.", "The isomer shift is against CaSnO₃ or SnO₂, from the density at the nucleus by a straight line that is fitted to the measured shifts of 27 sites. How well it ranks similar crystals hasn't been tested.", "Spin–orbit coupling is left out, which can move the gradients at and beside Sn. In our tests it moved some heavy elements' by next to nothing, and Bi's in Bi₂Se₃ by over half."], "structure": {"cell": {"a": 16.416, "b": 4.532, "c": 12.61, "beta": 131.34}, "sites": [["La", "2a", 0, 0, 0], ["La", "4i", 0.1012, 0, 0.4141], ["La", "4i", 0.1909, 0, 0.8154], ["Zn", "4i", 0.36, 0, 0.7493], ["Sn", "2d", 0, 0.5, 0.5], ["Sn", "4i", 0.2521, 0, 0.3244], ["Sn", "4i", 0.4326, 0, 0.1328]], "relaxed_in": "r²SCAN", "starting_structure": "a calculated one from the Alexandria database"}, "values": {"sites": {"Sn1": {"isomer_shift_mm_per_s": 2.14, "quadrupole_splitting_mm_per_s": -2.26, "Vzz_1e21_V_per_m2": 26.0, "asymmetry": 0.55, "Vzz_axis": "at 15° to its shortest bond (to Sn)"}, "Sn2": {"isomer_shift_mm_per_s": 1.84, "quadrupole_splitting_mm_per_s": 0.95, "Vzz_1e21_V_per_m2": -11.1, "asymmetry": 0.45, "Vzz_axis": "at 86° to its shortest bond (to Zn)"}, "Sn3": {"isomer_shift_mm_per_s": 1.91, "quadrupole_splitting_mm_per_s": 0.58, "Vzz_1e21_V_per_m2": -6.51, "asymmetry": 0.72, "Vzz_axis": "along b"}}, "mean_isomer_shift_mm_per_s": 1.93}, "ground_state": {"method": "r²SCAN", "program": "dft", "energy_above_hull_meV_per_atom": 67, "magnetic_order": "none"}, "notes_on_the_results": {"notes": ["By Löwdin's projections, Sn1's valence shell holds 1.45 s and 2.81 p electrons, of which the p orbital along the axis of Vzz holds 0.72 electrons, and the two across it 1.04 each on average; Sn2's valence shell holds 1.42 s and 3.33 p electrons, of which the p orbital along the axis of Vzz holds 1.19 electrons, and the two across it 1.07 each on average; Sn3's valence shell holds 1.44 s and 3.25 p electrons, of which the p orbital along the axis of Vzz holds 1.11 electrons, and the two across it 1.07 each on average. These counts move charge from anions to cations, so they compare only between sites with like neighbours, and to about 0.03 electron. In our tests such counts followed large changes of a gradient, but not always those of about 10%. In a few test crystals an s electron was worth about +3.6 mm/s of shift, and a p electron −0.4."]}, "run_times": {"this_property": ["r²SCAN single point with electric field gradients, 2 runs (12 atoms): 18 s (300 k-points) and 24 s (540 k-points) on 16 vCPUs (AMD EPYC).", "r²SCAN single point (12 atoms, 300 k-points): 30 s on 16 vCPUs (AMD EPYC).", "Together these used 19 vCPU-minutes."]}}